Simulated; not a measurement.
{"formula": "Ra2AcIrO6", "space_group": "R-3", "property": "relaxed structure and formation energy", "method": {"name": "r²SCAN", "program": "our DFT code", "known_error": "On oxides and halides in our tests, it missed measured formation enthalpies by 0.07 eV per atom and volumes by 1% on average."}, "notes": ["A learned potential took the relaxation's first steps, and DFT finished it. No distortion of lower symmetry was looked for, except any that an order of spins or orbitals brings, so the crystal may be unstable against one.", "The values with spin–orbit coupling rest on a further run, with no atom moved and the spins started along c. All the others leave it out. In our tests on six compounds, our DFT code and VASP differed by 0.01 eV per atom on average in the coupling's effect on the formation energy.", "The hull is built from a list of measured and predicted phases of these elements, in the same method. Most of those were relaxed by a learned potential and then loosely by DFT, which in a few left the potential's cell as it was.", "In our tests the cohesive energies of 22 transition metals missed by 0.4 eV per atom on average, and a compound carries its elements' errors in proportion.", "The formation energy is relative to bcc Ra, fcc Ac, fcc Ir and O₂ molecules.", "Nearly all the compounds of Ra from which the hull is built are copies of like elements' compounds, so a missing competing phase is likelier than usual.", "Radium and actinium have no stable isotopes, so this crystal is radioactive.", "Without a U, r²SCAN can turn an insulating oxide or halide with moments into a metal.", "The magnetic orders were compared without spin–orbit coupling, which is strong on Ir, and can change which is lowest.", "r²SCAN can give a metal moments that are too large, or that the real one lacks, and can choose the wrong order."], "caution": "Some of these results are doubtful; see the notes after them.", "structure": {"cell": {"a": 6.223, "c": 15.092}, "sites": [["Ra", "6c", 0, 0, 0.2511], ["Ac", "3a", 0, 0, 0], ["Ir", "3b", 0, 0, 0.5], ["O", "18f", 0.0346, 0.4963, 0.2415]], "relaxed_in": "r²SCAN", "before_relaxation": {"source": "a guess, made by putting other elements into another crystal's structure, with its cell estimated from like compounds, by learned potentials and a fit to DFT's volumes", "space_group": "R-3", "cell": {"a": 6.213, "c": 14.993}, "sites": [["Ra", "6c", 0, 0, 0.2515], ["Ac", "3a", 0, 0, 0], ["Ir", "3b", 0, 0, 0.5], ["O", "18f", 0.0305, 0.4762, 0.2434]]}}, "values": {"formation_energy_eV_per_atom": -2.428, "energy_above_hull_meV_per_atom": 0, "cohesive_energy_eV_per_atom": 5.49, "band_gap_eV": 0.0, "states_at_fermi_level_per_eV_per_atom": 0.27, "unenhanced_sommerfeld_coefficient_mJ_per_K2_per_mol_of_atoms": 0.63, "density_g_per_cm3": 9.52, "volume_Å3_per_atom": 16.87, "magnetic_order": "ferromagnetic", "kind_of_order_is_decided_in_this_method": true, "net_moment_μB_per_formula_unit": 2.0, "formation_energy_with_spin_orbit_eV_per_atom": -2.443, "band_gap_with_spin_orbit_eV": 0.0, "states_at_fermi_level_with_spin_orbit_per_eV_per_atom": 0.14, "dimensions_of_bonding": 3, "is_polar": false, "nearest_neighbours_Å": {"Ir–O": 1.97, "Ac–O": 2.42, "Ra–O": 2.99}, "neighbours": {"Ra": "12 O at 2.99 to 3.25 Å [RaO₁₂ cuboctahedron]", "Ac": "6 O at 2.42 Å [AcO₆ octahedron]", "Ir": "6 O at 1.97 Å [IrO₆ octahedron]", "O": "1 Ir at 1.97 Å, 1 Ac at 2.42 Å and 4 Ra at 2.99 to 3.25 Å"}, "shortest_distances_of_other_pairs_Å": {"Ra–Ir": 3.76, "Ra–Ac": 3.79}, "lowest_mixture_of_other_formulas": [{"formula": "Ra3IrO6", "space_group": "C2/m", "share_of_atoms": 0.4, "formation_energy_eV_per_atom": -2.11, "structure_is_by_analogy": true}, {"formula": "Ra4AcIr3O12", "space_group": "C2/m", "share_of_atoms": 0.4, "formation_energy_eV_per_atom": -2.118, "structure_is_by_analogy": true}, {"formula": "Ac2O3", "space_group": "P-3m1", "share_of_atoms": 0.2, "formation_energy_eV_per_atom": -3.6, "structure_is_from": "the Materials Project"}], "energy_above_that_mixture_meV_per_atom": -17}, "notes_on_the_results": {"notes": ["The states at the Fermi level are averaged over about 0.1 eV. Its bands overlap so little that this average may be what gives it most of them, so they and the Sommerfeld coefficient are only rough.", "Through its 12 O, Ra shares faces with 6 Ra, 4 Ac and 4 Ir, and corners with 12 Ra. Through its 6 O, Ac shares faces with 8 Ra, and corners with 6 Ir. Through its 6 O, Ir shares faces with 8 Ra, and corners with 6 Ac.", "Another structure of this formula, one built by analogy in space group C2/m, is level with the crystal, and has nearly the same volume.", "The relaxed crystal is itself among the listed phases, one built by analogy with a form of Ba₂LaIrO₆.", "The Ir ions lie on a symmetry axis and, by a rough count from the net moment, may have their d level partly filled. Uniform strains that split it led to no clearly lower state, but no run started from a Jahn–Teller distortion that alternates from ion to ion. So r²SCAN could have missed a gap that needs such a distortion, or an order of the orbitals or charges.", "It has no gap, as the valence and conduction bands overlap, by at least 0.09 eV.", "With spin–orbit coupling it has no gap, as the valence and conduction bands, of both spins together, overlap by at least 0.06 eV. Without it there is none, as they overlap by at least 0.09 eV. The two overlaps come from different k-points, so a change in them needn't all be the coupling's.", "By the formula's charges, its Ir has four 5d electrons, and in an octahedron spin–orbit coupling usually leaves such an ion with no moment (J = 0). So the real crystal may well have no moments on Ir, and no order of them. In our tests K₂OsBr₆ and Ba₂YIrO₆ kept their moments even with the coupling, though both are really non-magnetic (Warzanowski et al., doi:10.1103/PhysRevB.108.125120, 2023; and Hammerath et al., arXiv:1707.06027, 2017)."]}, "run_times": {"relaxation_and_ground_state": ["The learned potential PET-MAD, first guess at the structure, which DFT may not use (10 atoms): 14 s on 4 vCPUs (Intel Xeon).", "Our DFT code, r²SCAN single point, 7 runs (10 atoms): from 15 s (5×5×5 k-mesh, light settings) to 66 s (4×4×4 k-mesh, spin-polarised, light settings) on 4 vCPUs (Intel Xeon), summing to 4.2 min.", "Our DFT code, r²SCAN single point, 5 runs (spin-polarised, light settings): from 15 s (20 atoms, 64 k-points) to 3.4 min (40 atoms, 64 k-points) on 16 vCPUs (Intel Xeon), summing to 5.8 min.", "Our DFT code, r²SCAN relaxation, 6 runs (spin-polarised): from 58 s (10 atoms, 6×6×6 k-mesh, 5 steps) to 8.8 min (40 atoms, 128 k-points, 5 steps) on 16 vCPUs, summing to 18 min.", "Our DFT code, r²SCAN single point with band energies, 4 runs (10 atoms, 8×8×8 k-mesh, spin-polarised): from 41 s (bands at 34 k-points) to 86 s (bands at 246 k-points) on 16 vCPUs (Intel Xeon), summing to 3.7 min.", "Our DFT code, r²SCAN single point with density of states (10 atoms, 5×5×5 k-mesh, 10×10×10 k-mesh for the density of states, spin-polarised): 23 s on 16 vCPUs (Intel Xeon).", "Our DFT code, r²SCAN+SOC single point with density of states (10 atoms, 5×5×5 k-mesh, 10×10×10 k-mesh for the density of states): 1.7 min on 16 vCPUs (Intel Xeon).", "Our DFT code, r²SCAN+SOC single point with band energies (10 atoms, 5×5×5 k-mesh, bands at 17 k-points): 2.2 min on 16 vCPUs (Intel Xeon).", "Together these used 8.8 vCPU-hours."]}}